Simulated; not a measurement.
{"formula": "CrB2", "space_group": "P6/mmm", "property": "the elastic constants, and the bulk, shear and Young's moduli", "method": {"name": "small strains, starting from the crystal as relaxed in LDA", "program": "our DFT code", "run_in": "LDA", "as_run": ["Our DFT code strained the relaxed crystal, in LDA."], "in_general": "The cell is strained slightly along each independent direction, its atoms are relaxed, and the elastic constants are read from the stresses, in the ground state's own method and magnetic order. The moduli are Hill's means for a dense polycrystal at 0 K. They say how a perfect crystal gives at first, and nothing of when it yields or breaks. Our DFT code, VASP or ABINIT gives the forces and stresses, and our own scripts fit the constants to them. Outside our DFT code they also relax the atoms, and they correct VASP's stress for its cutoff."}, "notes": ["Our DFT code strained the relaxed crystal, in LDA."], "caution": "Some of these results are doubtful; see the notes after them.", "structure": {"cell": {"a": 2.952, "c": 2.85}, "sites": [["Cr", "1a", 0, 0, 0], ["B", "2d", "1/3", "2/3", 0.5]], "relaxed_in": "LDA", "starting_structure": "a measured one from the Crystallography Open Database"}, "values": {"bulk_modulus_in_GPa": 296, "shear_modulus_in_GPa": 174, "Young's_modulus_in_GPa": 436}, "notes_on_the_results": {"notes": ["Elastic constants in GPa (atoms relaxed under strains of about 2%, x along a and y in the plane of a and b): C₁₁ = 557, C₁₂ = 184, C₁₃ = 203, C₃₃ = 400, C₄₄ = 195.", "A polycrystal, by Hill's mean: bulk modulus 296 GPa, shear modulus 174 GPa, Young's modulus 436 GPa, Poisson's ratio 0.25.", "The constants are rough, as the moments change abruptly under strain and a strained cell's electrons converged only loosely."], "on_the_method": {"caveats": ["The constants are rough, as the moments change abruptly under strain and a strained cell's electrons converged only loosely."]}}, "run_times": {"this_calculation": ["Our DFT code, LDA relaxation in a fixed cell for the elastic constants, 7 runs (6 atoms, 6,348 k-points, spin-polarised): from 11 s (1 step) to 94 s (4 steps) on 16 vCPUs, summing to 4.8 min.", "Our DFT code, LDA relaxation in a fixed cell for the elastic constants, with its SCF unconverged, 3 runs (6 atoms, 6,348 k-points, spin-polarised): 25 to 49 s each on 16 vCPUs (AMD EPYC), summing to 1.7 min.", "Together these used 1.7 vCPU-hours."]}}